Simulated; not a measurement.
{"formula": "Ti4Cu2N", "space_group": "Fd-3m", "property": "magnetic ground state among collinear orders", "method": {"name": "r²SCAN", "program": "dft", "known_error": "On metals with no moment on V to Ni or in an f shell in our tests, it told rightly whether a magnet has a net moment or is an antiferromagnet in 4 of 7, gave moments to 7 of 18 that have no magnetic order, and made weak magnets' moments several times too large. Its competing phases and elements may have used any of our builds. Put on one zero, their energies agreed within 0.13 meV per atom in nine of ten, but about one magnetic run in fifty ended in another state."}, "notes": ["The moments are spins alone, and a site's is that within a sphere whose radius is about 0.4 of its atom's shortest bond.", "A label such as Ti1 counts that element's sites, in the structure's order.", "r²SCAN can give a metal moments that are too large, or that the real one lacks, and can choose the wrong order."], "caution": "Some of these results are doubtful; see the notes after them.", "structure": {"origin_choice": 2, "cell": {"a": 11.4}, "sites": [["Ti", "16c", 0, 0, 0], ["Ti", "48f", 0.4437, 0.125, 0.125], ["Cu", "32e", 0.2083, 0.2083, 0.2083], ["N", "16d", 0.5, 0.5, 0.5]], "relaxed_in": "r²SCAN", "starting_structure": "a calculated one from the Alexandria database"}, "values": {"magnetic_order": "ferromagnetic", "kind_of_order_is_decided_in_this_method": true, "net_moment_μB_per_formula_unit": 2.29, "magnetisation_T": 0.29, "site_moments_μB": {"Ti1": 0.21, "Ti2": 0.37, "Cu": 0.07, "N": -0.05}, "spin_polarisation_at_fermi_level_percent": -1, "list_of_orders": [{"order": "parallel spins", "energy_meV_per_magnetic_atom": 0}, {"order": "spins opposed in 2/3 of the Ti2–Ti2 pairs at 2.92 Å, 2/3 at 3.06 Å and none at 4.23 Å (0.3 μB on only 3/4 of the Ti)", "energy_meV_per_magnetic_atom": 16.3}, {"order": "spins opposed in half of the Ti2–Ti2 pairs at 2.92 Å, 3/4 at 3.06 Å and 1/4 at 4.23 Å (0.3 μB on only 81% of the Ti)", "energy_meV_per_magnetic_atom": 18.2}, {"order": "spins opposed in none of the Ti2–Ti2 pairs at 2.92 Å, all at 3.06 Å and all at 4.23 Å (0.3 μB on only 3/4 of the Ti)", "energy_meV_per_magnetic_atom": 18.2}]}, "ground_state": {"method": "r²SCAN", "program": "dft", "energy_above_hull_meV_per_atom": 0}, "notes_on_the_results": {"notes": ["By their coarse meshes of k-points, the list's energies can be several meV off.", "The polarisation is averaged over about 0.1 eV, and is negative since it favours the minority spin.", "The pairs that N bridges at over 140° are Ti–N–Ti at 4.23 Å (180°).", "This is the lowest state found from eight collinear starts. The list's distances and energies, per Ti, are from rougher runs with fewer k-points, on the structure relaxed from parallel spins. The list leaves out further states, from +19.2 up."]}}